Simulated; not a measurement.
{"formula": "Sr3La2UN6", "space_group": "C2/m", "property": "relaxed structure and formation energy", "method": {"name": "r²SCAN", "program": "dft", "known_error": "On compounds of Pa to Cm in our tests, with or without rVV10, it missed over 50 measured formation enthalpies by 0.07 to 0.08 eV per atom and 147 volumes by 2.2% on average. Its competing phases and elements may have used any of our builds. Put on one zero, their energies agreed within 0.13 meV per atom in nine of ten, but about one magnetic run in fifty ended in another state."}, "notes": ["A learned potential took the relaxation's first steps, and DFT finished it. No distortion of lower symmetry was looked for, except any that an order of spins or orbitals brings, so the crystal may be unstable against one.", "The values with spin–orbit coupling rest on a further run, with no atom moved. All the others leave it out. With Pa to Cm we haven't tested the coupling's effect on the formation energy against measurement, and it can differ much between functionals and between programs.", "The hull is built from a list of measured and predicted phases of these elements, in the same method. Most of those were relaxed by a learned potential and then loosely by DFT, which in a few left the potential's cell as it was.", "In our tests the cohesive energies of Th to Cm missed by up to 1 eV per atom.", "A label such as Sr1 counts that element's sites, in the structure's order.", "Our list of phases has no other structure of this formula, so none was compared.", "In our tests against measurement, r²SCAN bound U₂N₃ too strongly, by 0.12 to 0.15 eV per atom, though it had UN's formation energy right.", "Uranium has no stable isotope, so this crystal is radioactive.", "The gap in r²SCAN is typically 20 to 30% too narrow, by our tests.", "With spin–orbit coupling a gap in r²SCAN is usually too narrow, so it needn't be nearer the real one than the gap without."], "structure": {"cell": {"a": 6.389, "b": 11.073, "c": 6.379, "beta": 109.59}, "sites": [["Sr", "2a", 0, 0, 0], ["Sr", "4g", 0, 0.3379, 0], ["La", "4h", 0, 0.167, 0.5], ["U", "2d", 0, 0.5, 0.5], ["N", "4i", 0.2754, 0, 0.7066], ["N", "8j", 0.216, 0.3537, 0.7096]], "relaxed_in": "r²SCAN", "before_relaxation": {"source": "a calculated one from the Alexandria database", "space_group": "C2/m", "cell": {"a": 6.41, "b": 11.106, "c": 6.405, "beta": 109.59}, "sites": [["Sr", "2a", 0, 0, 0], ["Sr", "4g", 0, 0.338, 0], ["La", "4h", 0, 0.167, 0.5], ["U", "2d", 0, 0.5, 0.5], ["N", "4i", 0.2742, 0, 0.7054], ["N", "8j", 0.2159, 0.3533, 0.7084]]}}, "values": {"formation_energy_eV_per_atom": -1.39, "energy_above_hull_meV_per_atom": 0, "cohesive_energy_eV_per_atom": 5.34, "band_gap_eV": 1.39, "gap_is_direct": false, "least_direct_gap_eV": 1.42, "density_g_per_cm3": 6.74, "volume_Å3_per_atom": 17.71, "magnetic_order": "none", "formation_energy_with_spin_orbit_eV_per_atom": -1.409, "band_gap_with_spin_orbit_eV": 1.24, "least_direct_gap_with_spin_orbit_eV": 1.28, "dimensions_of_bonding": 3, "is_polar": false, "nearest_neighbours_Å": {"U–N": 2.25, "La–N": 2.59, "Sr–N": 2.64}, "neighbours": {"Sr1": "6 N (4 at 2.66 and 2 at 2.97 Å) [SrN₆ octahedron, uneven bonds, angles 75 to 105°]", "Sr2": "6 N (2 at 2.64, 2 at 2.66 and 2 at 2.99 Å) [SrN₆ octahedron, uneven bonds, angles 75 to 99°]", "La": "6 N (4 at 2.59 and 2 at 2.60 Å), 6 Sr (2 at 3.68, 2 at 3.69 and 2 at 3.71 Å), 3 La (2 at 3.69 and 1 at 3.70 Å) and 3 U at 3.69 Å [LaN₆ octahedron, angles 74 to 99°]", "U": "6 N at 2.25 Å, 6 Sr (4 at 3.66 and 2 at 3.68 Å) and 6 La at 3.69 Å [UN₆ octahedron]", "N1": "1 U at 2.25 Å, 2 La at 2.59 Å and 3 Sr (2 at 2.64 and 1 at 2.97 Å)", "N2": "1 U at 2.25 Å, 2 La at 2.59 and 2.60 Å and 3 Sr (2 at 2.66 and 1 at 2.99 Å)"}, "shortest_distances_of_other_pairs_Å": {"Sr–Sr": 3.59}, "lowest_mixture_of_other_formulas": [{"formula": "Sr3UN4", "space_group": "P2/c", "share_of_atoms": 0.667, "formation_energy_eV_per_atom": -1.288, "structure_is_from": "Alexandria"}, {"formula": "LaN", "space_group": "I4mm", "share_of_atoms": 0.333, "formation_energy_eV_per_atom": -1.531, "structure_is_from": "our own calculations"}], "energy_above_that_mixture_meV_per_atom": -21}, "notes_on_the_results": {"notes": ["Through its 6 N, each Sr shares edges with 6 Sr, 4 La and 2 U, and corners with 4 La and 2 U. Through its 6 N, La shares edges with 6 Sr, 3 La and 3 U, and corners with 6 Sr. Through its 6 N, U shares edges with 6 Sr and 6 La, and corners with 6 Sr.", "The formation energy is relative to fcc Sr (ferromagnetic in r²SCAN, unlike the real metal; the moments lower that metal by about 8 meV per Sr atom), double hcp La, α-U and N₂ molecules.", "The LaN in the mixture lies 12 meV per atom below a measured form, which is in space group Fm-3m (COD 1537959).", "The relaxed crystal is itself among the listed phases, one from Alexandria.", "No moments survive from a start with parallel spins.", "The band gap is indirect, from the zone-boundary point k = (0.5, 0.5, −0.5) to a point near k = (0.07, 1, −0.07). The least direct gap lies at the zone-boundary point k = (0, 1, 0). Here k is in the reciprocal axes of the conventional cell."]}, "run_times": {"relaxation_and_ground_state": ["The learned potential PET-OMat, first guess at the structure, which DFT may not use (12 atoms): 7 s on 4 vCPUs (AMD EPYC).", "r²SCAN single point, 3 runs (12 atoms): from 10 s (3×3×3 k-mesh) to 23 s (192 k-points) on 4 vCPUs (Intel Xeon), summing to 51 s.", "r²SCAN relaxation (12 atoms, 60 k-points, 7 steps): 36 s on 16 vCPUs (Intel Xeon).", "r²SCAN single point with band energies, 2 runs (12 atoms, 36 k-points): 8 s (bands at 118 k-points) and 8 s (bands at 95 k-points) on 16 vCPUs (Intel Xeon).", "r²SCAN single point with band energies (12 atoms, 36 k-points, bands at 37 k-points): 25 s on 4 vCPUs (Intel Xeon).", "r²SCAN+SOC single point with band energies, 2 runs (12 atoms, 3×3×3 k-mesh): 8 s (bands at 12 k-points) and 14 s (with a search for the band edges over many further k-points) on 16 vCPUs (Intel Xeon).", "Together these used 25 vCPU-minutes."]}}